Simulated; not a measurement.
{"formula": "La4AgC", "space_group": "C2/c", "property": "plasma frequency and Fermi velocity", "method": {"name": "r²SCAN", "program": "The DFT code and BoltzTraP2 26.3.1", "known_error": "In our tests on 28 metals, its plasma frequencies missed the measured ones by 13% in the median and were mostly too high, most of all in the magnets Fe and FeSn, at 1.7 and 2.6 times the measured."}, "notes": ["BoltzTraP2 interpolated the bands from 3431 irreducible k-points. The sums over the Fermi surface are at 300 K, without spin–orbit coupling. The plasma frequency is Drude's, unscreened. All electrons are taken to have one mean free path λ, which isn't calculated. Correlations that make electrons heavier are left out."], "structure": {"cell": {"a": 8.55, "b": 14.883, "c": 6.513, "beta": 119.66}, "sites": [["La", "8f", 0.1291, 0.2002, 0.128], ["La", "8f", 0.2236, 0.0472, 0.6823], ["Ag", "4e", 0, 0.6174, 0.25], ["C", "4e", 0, 0.0734, 0.25]], "relaxed_in": "r²SCAN", "starting_structure": "a calculated one from the Alexandria database"}, "values": {"plasma_frequency_eV": 1.94, "rms_fermi_velocity_1e5_m_per_s": 2.02, "resistivity_times_mean_free_path_1e-16_ohm_m2": 28.4, "lowest_plasma_frequency_eV": 1.78, "highest_plasma_frequency_eV": 2.11, "resistivity_times_mean_free_path_along_best_axis_1e-16_ohm_m2": 24.1, "resistivity_times_mean_free_path_along_worst_axis_1e-16_ohm_m2": 32.8}, "ground_state": {"method": "r²SCAN", "program": "dft", "energy_above_hull_meV_per_atom": 80, "magnetic_order": "none"}, "notes_on_the_results": {"notes": ["The plasma frequency is 2.11 eV at 2° from a, 1.92 at 2° from the normal to the ab plane and 1.78 along b, with a root mean square of 1.94. On their own k-mesh, these sums have 1.07 states per eV and atom at the Fermi level.", "The resistivity times λ is 24.1 × 10⁻¹⁶ Ω m² at 6° from a, 29.7 at 6° from the normal to the ab plane and 32.8 along b, with a harmonic mean of 28.4."]}, "run_times": {"this_property": ["r²SCAN single point with band energies, 10 runs (12 atoms, 150 k-points): from 21 s (bands at 320 k-points) to 2.9 min (bands at 1,715 k-points) on 16 vCPUs, summing to 12 min.", "BoltzTraP2, band interpolation and Boltzmann transport, 4 runs (12 atoms, 9 bands): from 3 s (72 irreducible k-points) to 8 s (1,208 irreducible k-points) on 4 vCPUs (AMD EPYC), summing to 18 s.", "BoltzTraP2, band interpolation and Boltzmann transport (12 atoms, 9 bands, 3,431 irreducible k-points): 30 s on 32 vCPUs (AMD EPYC).", "Together these used 3.4 vCPU-hours."]}}